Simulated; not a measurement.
{"formula": "TiCu4", "space_group": "Pnma", "property": "vacancy", "of": {"defect": "Cu vacancy", "site": ["Cu", "4c", 0.1748, 0.25, 0.7021], "charge": 0}, "method": {"name": "r²SCAN supercell, relaxed in a fixed cell", "program": "dft", "known_error": "In 25 pure metals the vacancy's energy was 0.3 eV from the measured one on average and up to 1.1 eV off; no alloy or metallic compound was checked, and of magnetic compounds only two oxides, whose O vacancies were 0.3 and 0.9 eV too high."}, "notes": ["It is in a supercell of 100 atoms that repeats every 9.7 Å.", "In the compound the chemical potential of Cu is at most its element's, and wherever it is lower, the vacancy costs less by as much.", "An element's sites are numbered in the order in which the structure lists them."], "structure": {"cell": {"a": 4.481, "b": 4.296, "c": 12.812}, "sites": [["Ti", "4c", 0.1516, 0.25, 0.0969], ["Cu", "4c", 0.1516, 0.25, 0.2996], ["Cu", "4c", 0.1591, 0.25, 0.503], ["Cu", "4c", 0.1748, 0.25, 0.7021], ["Cu", "4c", 0.1812, 0.25, 0.8951]], "relaxed_in": "r²SCAN", "starting_structure": "a calculated one from the Materials Project"}, "values": {"formation_energy_with_its_atom_put_in_its_element_eV": 1.18, "the_same_with_no_atom_moved_eV": 1.27, "element_as": "fcc Cu (space group Fm-3m)", "change_of_net_moment_muB": 0.0}, "ground_state": {"method": "r²SCAN", "program": "dft", "energy_above_hull_meV_per_atom": 0, "magnetic_order": "none"}, "notes_on_the_results": {"notes": ["Of the sites that DFT relaxed, the cheapest is Cu3.", "Relaxing moves the nearest atoms: 10 Cu by between 0.09 Å inwards and 0.05 Å outwards; 2 Ti by 0.10 Å inwards.", "A learned potential (PET-OMat) gave DFT its first guesses, and found no other low minimum by pushing the atoms around this vacancy. Also relaxed: Cu4, 0.18 eV higher (its largest move is Cu's 0.16 Å); Cu2, 0.24 eV higher (its largest move is Ti's 0.12 Å); Cu1, 0.30 eV higher (its largest move is Ti's 0.11 Å). That comparison is only on the relaxation's coarser k-points."]}, "run_times": {"this_property": ["The learned potential PET-OMat, relaxations of a supercell with a vacancy (99 atoms, 4 defect positions): 47 s on 16 vCPUs (AMD EPYC).", "r²SCAN relaxation in a fixed cell, 5 runs (18 k-points, 4 steps): from 2.4 min (99 atoms) to 6.9 min (100 atoms) on 16 vCPUs, summing to 21 min.", "r²SCAN single point, 14 runs: from 76 s (99 atoms, 18 k-points) to 16 min (99 atoms, 120 k-points) on 16 vCPUs, summing to 83 min.", "r²SCAN single point (20 atoms, 90 k-points): 58 s on 4 vCPUs (Intel Xeon).", "Together these used 28 vCPU-hours.", "Its runs, timed or not, include those on the perfect crystal, but not any shared ones behind its element's energy."]}}